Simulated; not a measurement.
{"formula": "C2H2N8O3Pb", "space_group": "C2/c", "property": "spin–orbit splittings at the band edges", "method": {"name": "r²SCAN with spin–orbit coupling", "program": "dft", "known_error": "In our tests on 11 semiconductors with no atom heavier than tellurium, r²SCAN's split-off energies were typically 5% under the measured ones (in Carrier and Wei, arXiv:cond-mat/0403409), while its gaps are usually too narrow, and its spin splittings have had only one test against measurement (Sakano et al., arXiv:1205.3005)."}, "notes": ["The bands, and so the gap, were made self-consistent with spin–orbit coupling, with no atom moved.", "The crystal has an inversion, which with time reversal keeps every level twofold, so no band's spins are split.", "Coordinates of k are in the reciprocal axes of the conventional cell.", "The remaining notes are on the crystal's structure and ground state.", "The gap in r²SCAN+rVV10 is typically 20 to 30% too narrow, by our tests."], "values": {"r²SCAN_gap_without_the_coupling_eV": 3.33, "r²SCAN_gap_with_the_coupling_eV": 3.28, "valence_top_at": "zone-boundary point k = (0.5, 0.5, −0.5)", "conduction_bottom_at": "near k = (0, 0.36, 0.01)", "valence_spin_splitting_meV": 0, "valence_spin_splitting_coefficient_α_eV_Å": 0, "conduction_spin_splitting_meV": 0, "conduction_spin_splitting_coefficient_α_eV_Å": 0}, "structure": {"cell": {"a": 14.314, "b": 6.464, "c": 8.454, "beta": 121.34}, "sites": [["Pb", "4e", 0, 0.1003, 0.25], ["C", "8f", 0.2421, 0.2382, 0.91], ["O", "4e", 0, 0.481, 0.25], ["O", "8f", 0.0744, 0.2109, 0.0239], ["N", "8f", 0.1483, 0.1992, 0.753], ["N", "8f", 0.1708, 0.2026, 0.6185], ["N", "8f", 0.1789, 0.2428, 0.1317], ["N", "8f", 0.2252, 0.2623, 0.3148], ["H", "8f", 0.0179, 0.4258, 0.853]], "relaxed_in": "r²SCAN+rVV10", "starting_structure": "a measured one from the Crystallography Open Database"}, "ground_state": {"method": "r²SCAN+rVV10", "program": "dft", "energy_above_hull_meV_per_atom": 492, "magnetic_order": "none"}, "notes_on_the_results": {"notes": ["Without the coupling, neither edge is a threefold level that lies clear of the other bands, so no split-off energy is given."]}, "run_times": {"this_property": ["r²SCAN single point (32 atoms, 36 k-points): 11 s on 4 vCPUs (AMD EPYC).", "r²SCAN single point (32 atoms, 120 k-points): 10 s on 16 vCPUs (AMD EPYC).", "r²SCAN single point with band energies, 2 runs (32 atoms, 36 k-points): 10 s (bands at 32 k-points) and 11 s (bands at 66 k-points) on 16 vCPUs (AMD EPYC).", "r²SCAN+SOC single point with band energies (32 atoms, 36 k-points, with a search for the band edges over many further k-points): 21 s on 16 vCPUs (AMD EPYC).", "Together these used 15 vCPU-minutes."]}}